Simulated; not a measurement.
{"formula": "TmZnAl", "space_group": "P6_3/mmc", "property": "phonon-limited electrical resistivity", "method": {"name": "An attempt at harmonic phonons and their coupling to the electrons by linear response in r²SCAN, without spin–orbit coupling", "program": "our DFT code", "known_error": "In our tests, several metals that have been made had an imaginary phonon in PBEsol, and of the 48 that didn't, three had one in r²SCAN."}, "notes": ["The remaining notes are on the crystal's structure and ground state.", "A real form can lie above another if it is made at high pressure or temperature. DFT can also misrank two forms, as r²SCAN puts rutile above anatase, and hcp Co above bcc.", "Tm is calculated as trivalent, with its 4f electrons held in the core, so their moment and levels are left out. Its PAW file is pslibrary's, regenerated with an added f projector that was set by agreement with VASP."], "caution": "The crystal's structure or ground state is in some doubt; see the notes after the results.", "structure": {"cell": {"a": 4.402, "c": 7.043}, "sites": [["Tm", "2a", 0, 0, 0], ["Zn", "2c", "1/3", "2/3", 0.25], ["Al", "2d", "1/3", "2/3", 0.75]], "relaxed_in": "r²SCAN", "starting_structure": "a calculated one from the Materials Project"}, "values": {"resistivity_300K_microohm_cm": null}, "ground_state": {"method": "r²SCAN", "program": "our DFT code", "energy_above_hull_meV_per_atom": 16, "magnetic_order_without_4f_moments": "none"}, "notes_on_the_results": {"notes": ["No value is given. In r²SCAN it has an imaginary harmonic phonon, of 14.2i meV at Γ. The crystal may distort, or be held by its atoms' own motion, or the functional may be wrong. In that phonon, Al has 61% of the atoms' mean square displacement and Zn 38%. That displacement is 100% along c. Of the mean square motion between Al and its nearest neighbours (Zn), nearly all is across the bonds.", "The remaining notes are on the crystal's structure and ground state.", "Another structure of this formula, one built by analogy with a form of SmZnAl, in space group C2/m, lies 6 meV per atom below the crystal."]}, "run_times": {"this_property": ["Our DFT code, r²SCAN single point, 2 runs (6 atoms): 10 s (100 k-points) and 15 s (847 k-points) on 4 vCPUs (Intel Xeon).", "Our DFT code, r²SCAN relaxation (6 atoms, 486 k-points, 2 steps): 14 s on 4 vCPUs (Intel Xeon).", "Our DFT code, r²SCAN DFPT electron–phonon coupling with its ground state, Boltzmann resistivity and Eliashberg equations, stopped early after an imaginary phonon (6 atoms, 486 k-points, 18-point q-mesh): 3.1 min on 16 vCPUs (Intel Xeon).", "Together these used 53 vCPU-minutes."]}}